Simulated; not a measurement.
{"formula": "MgRu2O8", "space_group": "P1", "property": "surface energy and band edges", "of": {"face": "(1 1 2)", "terminations": ["half a plane of O, with Ru at 1.68 Å, 2 O at 2.24 Å, O at 2.34 Å, Mg at 3.09 Å, half a plane of O at 3.19 Å and O at 3.83 Å beneath it as cut", "half a plane of O, with Ru at 1.73 Å, O at 2.03 Å, O at 2.32 Å, O at 2.61 Å, half a plane of O at 3.19 Å and Mg at 3.35 Å beneath it as cut"]}, "method": {"name": "r²SCAN+rVV10 on a slab", "program": "dft"}, "notes": ["The cut isn't flat, but goes round some atoms.", "The cut breaks 3.6 Mg–O (2.07 to 2.08 Å) and 1.8 Ru–O (2.46 Å) bonds per nm², for the two new faces together.", "The slab's two sides differ, so its energy and stress are their means, and any pair of numbers is in the order of the terminations.", "The slab is bare and stoichiometric. A learned potential (PET-OMat) chose its cut and starting positions, from which r²SCAN+rVV10 relaxed it, with its middle held.", "The remaining notes are on the crystal's structure and ground state.", "Without a U, the gap in r²SCAN+rVV10 of a compound with moments on an open d shell can be several times too narrow.", "r²SCAN+rVV10 can choose the wrong magnetic order, or give one to a crystal that really has none."], "caution": "Some of these results are doubtful; see the notes after them.", "values": {"mean_surface_energy_J_per_m2": null, "ionisation_energy_eV": null, "electron_affinity_eV": null}, "structure": {"cell": {"a": 5.471, "b": 5.574, "c": 6.873, "alpha": 70.9, "beta": 72.42, "gamma": 67.31}, "sites": [["Mg", "1a", 0, 0, 0], ["Ru", "1a", 0.3112, 0.2655, 0.4913], ["Ru", "1a", 0.6865, 0.6615, 0.0789], ["O", "1a", 0.0498, 0.2632, 0.7068], ["O", "1a", 0.2395, 0.1875, 0.3024], ["O", "1a", 0.3554, 0.5736, 0.4053], ["O", "1a", 0.3842, 0.8596, -0.0062], ["O", "1a", 0.5913, 1.0347, 0.5695], ["O", "1a", 0.7882, 0.7722, 0.2443], ["O", "1a", 0.773, 0.314, 0.1177], ["O", "1a", 0.9264, 0.7649, 0.8604]], "relaxed_in": "r²SCAN+rVV10", "starting_structure": "a calculated one from the Materials Project", "slab": {"atoms": 66, "thickness_A": 19.1, "surface_cell": {"a": 6.12, "b": 9.16, "gamma": 90.0}}}, "ground_state": {"method": "r²SCAN+rVV10", "program": "dft", "energy_above_hull_meV_per_atom": 245, "magnetic_order": "ferromagnetic", "kind_of_order_is_decided_in_this_method": false}, "notes_on_the_results": {"notes": ["More than 3.5 Å below the face, neighbouring atoms move 0.5 Å against each other as the slab relaxes, so it may no longer be a piece of this crystal. So its figures are unreliable, and none is given as a value.", "The remaining notes are on the crystal's structure and ground state.", "The crystal's relaxation moved far from the starting structure.", "The crystal's strongest bonds, judged by their lengths, formed layers before its relaxation, and now form a three-dimensional network.", "Started from a learned potential's guess instead, DFT relaxes the crystal into another form, with space group P1 and 13.56 Å³ per atom, which is 43 meV per atom lower.", "Another structure of this formula, one from the Materials Project in space group C2/m, lies 84 meV per atom below the crystal.", "The ground state leaves out spin–orbit coupling, which is strong on Ru, and can change or remove the moments, and with them the order and any gap."], "on_the_method": {"known_error": "None applies, since it gives no value."}}, "run_times": {"this_property": ["The learned potential PET-OMat, first guess at the structure, which DFT may not use (11 atoms): 15 s on 4 vCPUs (AMD EPYC).", "The learned potential PET-OMat, screening and relaxations of candidate slabs, 3 runs (at most 96 atoms): from 2.3 min (1 face) to 12 min (14 faces) on 16 vCPUs (AMD EPYC), summing to 19 min.", "r²SCAN+rVV10 single point, 28 runs (spin-polarised): from 19 s (11 atoms, 210 k-points) to 11 min (66 atoms, 54 k-points, cell with vacuum) on 16 vCPUs, summing to 1.8 h.", "r²SCAN+rVV10 single point, 2 runs (110 atoms, 50 k-points, spin-polarised, cell with vacuum): 11 min each on 32 vCPUs (AMD EPYC).", "r²SCAN+rVV10 relaxation in a fixed cell, 16 runs (spin-polarised, cell with vacuum): from 62 s (22 atoms, 20 k-points, 9 steps) to 57 min (110 atoms, 21 k-points, 29 steps) on 16 vCPUs (AMD EPYC), summing to 2.7 h.", "r²SCAN+rVV10 single point with band energies, 3 runs (spin-polarised): from 14 s (11 atoms, 120 k-points, bands at 1 k-point) to 9.5 min (66 atoms, 54 k-points, bands at 17 k-points, cell with vacuum) on 16 vCPUs (AMD EPYC), summing to 13 min.", "r²SCAN+rVV10 single point with band energies (11 atoms, 48 k-points, bands at 1 k-point, spin-polarised): 21 s on 4 vCPUs (AMD EPYC).", "HSE06 single point with band energies, 2 runs (11 atoms, 48 k-points, bands at 5 k-points, spin-polarised): 45 to 57 s each on 16 vCPUs (AMD EPYC).", "PBEsol+U single point, 4 runs (11 atoms, 18 k-points, spin-polarised): 6 to 9 s each on 4 vCPUs (AMD EPYC), summing to 31 s.", "PBEsol+U search for the lowest filling of the orbitals (11 atoms, 18 k-points, spin-polarised, light settings): 56 s on 4 vCPUs (AMD EPYC).", "HSE06 single point with band energies (11 atoms, 48 k-points, bands at 7 k-points, spin-polarised): 63 s on 16 vCPUs (AMD EPYC).", "HSE06 single point, 2 runs (spin-polarised, cell with vacuum): 2.1 min (22 atoms, 16 k-points) and 5.8 min (44 atoms, 12 k-points) on 16 vCPUs (AMD EPYC).", "Together these used 95 vCPU-hours.", "These runs were for 5 cuts of its faces together."]}}